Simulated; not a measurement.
{"formula": "NaYCd2O4", "space_group": "I4/mmm", "property": "effective masses", "method": {"name": "r²SCAN without spin–orbit coupling or phonons, as the bare bands' conductivity masses, averaged over each edge's carriers at 300 K", "program": "The DFT code and BoltzTraP2 26.3.1"}, "notes": ["A carrier's mass is the harmonic mean over directions.", "The distance to the next band is the least at one k-point, among the states within 0.1 eV of the edge.", "Coordinates of k are in the reciprocal axes of the conventional cell.", "The remaining notes are on the crystal's structure and ground state.", "The gap of an oxide of Zn, Cd, In or tetravalent Sn in r²SCAN is often half the real one."], "caution": "Some of these results are doubtful; see the notes after them.", "values": {"electron_mass_mₑ": 0.23, "electron_masses_by_direction_mₑ": {"in the ab plane": 0.24, "along c": 0.22}, "electron_density_of_states_mass_mₑ": 0.23, "effective_density_of_conduction_states_at_300_K_per_cm3": 2.7e+18, "conduction_bottom_at": "Γ", "distance_to_the_next_conduction_band_eV": 3.79, "hole_mass_mₑ": 1.1, "hole_masses_by_direction_mₑ": {"in the ab plane": 1.8, "along c": 0.64}, "hole_density_of_states_mass_mₑ": 3.8, "effective_density_of_valence_states_at_300_K_per_cm3": 1.8e+20, "valence_top_at": "zone-boundary point k = (0.5, 0.5, 0)", "distance_to_the_next_valence_band_eV": 0.06}, "structure": {"cell": {"a": 4.662, "c": 9.61}, "sites": [["Na", "2a", 0, 0, 0], ["Y", "2b", 0, 0, 0.5], ["Cd", "4d", 0, 0.5, 0.25], ["O", "4c", 0, 0.5, 0], ["O", "4e", 0, 0, 0.2639]], "relaxed_in": "r²SCAN", "starting_structure": "a calculated one from the Alexandria database"}, "ground_state": {"method": "r²SCAN", "program": "dft", "energy_above_hull_meV_per_atom": 18, "magnetic_order": "none"}, "notes_on_the_results": {"notes": ["The gap of these bands, 1.16 eV, is well under HSE06's with spin–orbit coupling, 1.96, so a light band's mass is probably too light."], "on_the_method": {"known_error": "These bands' gap is far from HSE06's, which our tests don't cover, and a light band's mass can then be off by a factor of two or more."}}, "run_times": {"this_property": ["r²SCAN single point with band energies, 4 runs (8 atoms, 5×5×5 k-mesh): from 7 s (bands at 45 k-points) to 15 s (bands at 259 k-points) on 4 vCPUs (Intel Xeon), summing to 47 s.", "r²SCAN single point with band energies, 2 runs (8 atoms, 5×5×5 k-mesh, bands at 320 k-points): 8 to 13 s each on 16 vCPUs (Intel Xeon).", "BoltzTraP2, band interpolation and Boltzmann transport (8 atoms, 4 bands, 582 irreducible k-points): 27 s on 4 vCPUs (Intel Xeon).", "Together these used 11 vCPU-minutes."]}}